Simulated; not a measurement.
{"formula": "CaAs2O6", "space_group": "P-31m", "property": "surface energy and band edges", "of": {"face": "(1 0 -1 0)", "termination": "2 O, with As at 0.18 Å beneath it as cut"}, "method": {"name": "r²SCAN on a slab, with HSE06 for the band edges that are marked so", "program": "dft", "known_error": "In our tests on ten faces, ionisation energies were on average 0.4 eV off in HSE06 and 0.8 in r²SCAN, and up to 1.1 and 1.7 too low (MgO), and seven faces' affinities 0.3 and 0.4 eV off on average, and up to 0.9 and 1.2; the surface energy is untested."}, "notes": ["The band edges are the crystal's own, and leave out the face's states in the gap.", "The cut breaks 16.2 As–O (1.84 Å) bonds per nm², for the two new faces together.", "The slab is bare and stoichiometric. A learned potential (PET-OMat) chose its cut and starting positions, from which r²SCAN relaxed it, with its middle held. A reconstruction may have been missed.", "The remaining notes are on the crystal's structure and ground state.", "The gap in r²SCAN is typically 20 to 30% too narrow, by our tests."], "values": {"surface_energy_J_per_m2": 1.15, "ionisation_energy_eV": 9.19, "electron_affinity_eV": 4.7, "ionisation_energy_hse06_eV": 10.08, "electron_affinity_hse06_eV": 4.37, "gap_at_face_eV": 3.9, "filled_surface_states_above_valence_top_eV": 0.59, "tensile_surface_stress_averaged_over_directions_N_per_m": 1.6, "outer_atoms_move_out_from_slab_middle_A": {"O": 0.32}}, "structure": {"cell": {"a": 4.841, "c": 5.098}, "sites": [["Ca", "1a", 0, 0, 0], ["As", "2d", "1/3", "2/3", 0.5], ["O", "6k", 0.3769, 0, 0.2981]], "relaxed_in": "r²SCAN", "starting_structure": "a calculated one from the Materials Project", "slab": {"atoms": 45, "thickness_A": 21.0, "surface_cell": {"a": 4.84, "b": 5.1, "gamma": 90.0}}}, "ground_state": {"method": "r²SCAN", "program": "dft", "energy_above_hull_meV_per_atom": 0, "magnetic_order": "none"}, "notes_on_the_results": {"notes": ["Another cut of this face gives 1.19 J/m²."]}, "run_times": {"this_property": ["The learned potential PET-OMat, first guess at the structure, which DFT may not use (9 atoms): 9 s on 4 vCPUs (AMD EPYC).", "The learned potential PET-OMat, screening and relaxations of candidate slabs, 3 runs (at most 128 atoms): from 87 s (1 face) to 6.5 min (13 faces) on 16 vCPUs, summing to 10 min.", "r²SCAN relaxation in a fixed cell (36 atoms, 12 k-points, cell with vacuum, 5 steps): 45 s on 4 vCPUs (Intel Xeon 6975P-C).", "r²SCAN relaxation in a fixed cell, 7 runs (cell with vacuum): from 16 s (27 atoms, 16 k-points, 5 steps) to 40 s (90 atoms, 8 k-points, 4 steps) on 16 vCPUs (AMD EPYC), summing to 3.0 min.", "r²SCAN single point, 7 runs (cell with vacuum): from 8 s (36 atoms, 15 k-points) to 35 s (90 atoms, 10 k-points) on 16 vCPUs (AMD EPYC), summing to 2.3 min.", "r²SCAN single point, 9 runs: from 7 s (9 atoms, 120 k-points) to 49 s (54 atoms, 15 k-points, cell with vacuum) on 4 vCPUs, summing to 2.8 min.", "r²SCAN single point with band energies, 4 runs (cell with vacuum): from 43 s (54 atoms, 15 k-points, bands at 29 k-points) to 81 s (90 atoms, 10 k-points, bands at 22 k-points) on 16 vCPUs (AMD EPYC), summing to 3.7 min.", "r²SCAN single point with band energies, 2 runs (9 atoms, bands at 1 k-point): 5 s (4×4×4 k-mesh) and 5 s (81 k-points) on 4 vCPUs (AMD EPYC).", "HSE06 single point with band energies (9 atoms, 4×4×4 k-mesh, bands at 4 k-points): 9 s on 16 vCPUs (AMD EPYC).", "HSE06 single point, 4 runs (cell with vacuum): from 2.1 min (27 atoms, 9 k-points) to 9.8 min (54 atoms, 6 k-points) on 16 vCPUs (AMD EPYC), summing to 25 min.", "Together these used 12 vCPU-hours.", "These runs were for 4 cuts of its faces together."]}}